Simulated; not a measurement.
{"formula": "DyBi2O4I", "space_group": "P4/mmm", "property": "point defect", "of": {"defect": "N on O's site"}, "method": {"name": "HSE06 supercell at one k-point, with the atoms held where r²SCAN left them after a search in PBEsol, and corrected for its size", "program": "VASP 6.6.1, with our DFT code for the band gap and the permittivities, and pydefect 0.10.1 for the correction", "known_error": "Only two deep acceptors' levels were checked, which were 0.06 and 0.13 eV deeper than measured; it binds localised holes less deeply than our study in r²SCAN, by up to 2 eV in the widest gaps."}, "notes": ["Charges from +3 to −1 were calculated, in a supercell of 64 atoms whose images lie 11.1 Å apart. There, at one mean-value k-point, away from Γ, VASP relaxed 17 defect structures with PBEsol, and then, with r²SCAN, the best at each charge that the defect held. A relaxation stops, often at its first step in the second functional, once it is predicted to gain under 4 meV more in the first or 8 meV in the second, and that gain is counted. One that runs out of steps may have up to 50 meV left. The size correction (after Kumagai and Oba) uses a static permittivity of 18 to 29 by axis.", "Each charge's spin was chosen at a k-point that splits degenerate levels, and in PBEsol unless another came close there, so a higher one may be the true one. Only the nearest neighbours are listed, so longer bonds may be left out.", "The remaining notes are on the crystal's structure and ground state.", "Dy is calculated as trivalent, with its 4f electrons held in the core, so their moment and levels are left out. Its PAW file is pslibrary's, regenerated with an added f projector that was set by agreement with VASP.", "The gap in r²SCAN is typically 20 to 30% too narrow, by our tests.", "With spin–orbit coupling a gap in r²SCAN is usually too narrow, so it needn't be nearer the real one than the gap without.", "The ground state's values with spin–orbit coupling are our DFT code's without it, plus the changes that VASP finds in r²SCAN, since our DFT code can't add it with our PAW files that hold 4f electrons in the core."], "caution": "Some of these results are doubtful; see the notes after them.", "values": {"host_band_gap_eV": 2.17, "stable_charges": null, "transition_levels": [{"charges": "+3/+2", "above_valence_band_eV": 0.35, "below_conduction_band_eV": 1.82}, {"charges": "+2/-1", "above_valence_band_eV": null, "below_conduction_band_eV": null}]}, "structure": {"cell": {"a": 3.907, "c": 9.677}, "sites": [["Dy", "1a", 0, 0, 0], ["Bi", "2h", 0.5, 0.5, 0.2543], ["O", "4i", 0, 0.5, 0.1414], ["I", "1b", 0, 0, 0.5]], "relaxed_in": "r²SCAN", "starting_structure": "a measured one from the Crystallography Open Database"}, "ground_state": {"method": "r²SCAN", "program": "our DFT code", "energy_above_hull_meV_per_atom": 0, "magnetic_order_without_4f_moments": "none"}, "notes_on_the_results": {"notes": ["VASP then ran HSE06 on six of the defect's structures and on the perfect cell, with the atoms held. Those are the states that were stable in r²SCAN or might become so, and the hybrid hasn't tested any other charge. The valence-band top is the perfect cell's highest level, moved by r²SCAN's step from its k-point to the true top, and the gap of 2.2 eV is HSE06's by our DFT code. These values leave out spin–orbit coupling, which narrows the ground state's gap by 0.36 eV. The 4f electrons of Dy are held in the core, so any band edge, level or trapping that they would bring is left out.", "The study in r²SCAN has these doubts. The closed shell at a charge of +1 came out unstable beside a stable open one, from whose structure it wasn't started. So a lower form or spin of it may have been missed, and its energy and levels aren't settled. That charge may be the lowest in mid-gap, so the energy there isn't settled. The hybrid ran only on its structures, so a level beside a charge of +1 isn't settled here either.", "As the Fermi level rises through the gap, the defect's charge seems to go from +3 to +2, then −1. (+3/+2) lies 0.35 eV above the valence-band top and 1.82 eV below the conduction-band bottom. (+2/−1) isn't settled, and came out 0.75 eV above the valence-band top and 1.42 eV below the conduction-band bottom. It takes more than one electron at once, but there the charge +1 lies 0.00 eV higher and 0 lies 0.08 eV higher, so near that a negative U isn't shown.", "Counting from the valence-band top, the study from r²SCAN's energies, in the same gap, has (+3/+2) at 0.40 eV; (+2/0) unsettled at 0.59 eV; (0/−1) at 0.92 eV. That study's energy at a charge of 0 isn't plain r²SCAN's, whose self-interaction tends to spread a carrier. The trapped hole's energy is taken from its orbital, as calculated in the same structure without that carrier. Not all of that study's levels are settled.", "At a charge of −1, it has 2 Bi at 2.16 Å and 2 Dy at 2.35 Å, where O had 2 Bi at 2.24 Å and 2 Dy at 2.39 Å. At a charge of +2, with one unpaired electron and 59% of the atoms' spin on one N, it has 1 O at 1.36 Å and 2 Bi at 2.30 Å, where O had 2 Bi at 2.24 Å and 2 Dy at 2.39 Å (of which 2 Dy are now 2.69 Å away), and one O atom has moved 1.5 Å towards the defect's site. At a charge of +3, with two unpaired electrons and 80% of the atoms' spin on one N and one O, it has 1 O at 1.29 Å, where O had 2 Bi at 2.24 Å and 2 Dy at 2.39 Å (of which 2 Dy are now 2.68 Å away and 2 Bi are now 2.48 Å away), and one O atom has moved 1.5 Å towards the defect's site.", "At a charge of +3, HSE06 leaves a force of 1.6 eV/Å, net of any in the perfect cell, on an atom, so that state might gain up to some tenths of an eV by relaxing. With self-interaction taken out, the study in r²SCAN traps a hole 0.92 eV from the valence-band top, at a charge of 0. Methods can differ by half an eV or more on such a carrier, even on one structure.", "The remaining notes are on the crystal's structure and ground state.", "The ground state's band edges weren't searched for again with spin–orbit coupling, so its gap with that may be too wide."]}, "run_times": {"this_property": ["Our DFT code, r²SCAN single point, 2 runs (8 atoms): 6 s (64 k-points) and 8 s (256 k-points) on 4 vCPUs (AMD EPYC).", "Our DFT code, HSE06 single point with band energies (8 atoms, 64 k-points, bands at 1 k-point): 21 s on 16 vCPUs (AMD EPYC).", "Our DFT code, r²SCAN single point with band energies (8 atoms, 128 k-points, bands at 4 k-points): 7 s on 4 vCPUs (AMD EPYC).", "Our DFT code, r²SCAN DFPT Γ-point phonons, permittivity and Born charges with their ground state (8 atoms, 100 k-points, 400-point k-mesh for the field's response in a reduced basis, 864-point k-mesh for the sum of the electric susceptibility): 1.9 min on 16 vCPUs (AMD EPYC).", "pydefect, finite-size charge corrections, 29 runs: 2 to 4 s each on 4 vCPUs, summing to 71 s.", "Its runs, timed or not, include those on the perfect crystal, and the semilocal search for the defect's structures."]}}